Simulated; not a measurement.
{"formula": "YC2", "space_group": "I4/mmm", "property": "Bader charges", "method": {"name": "r²SCAN, with Bader's analysis of the density", "program": "our DFT code", "known_error": "In our tests on over 100 crystals, our DFT code's and VASP's mean charges of an element differed by 0.01 e in the median, and by about 0.3 e at most, in perchlorates, where our DFT code's match a calculation with all the electrons."}, "notes": ["A Bader charge is not an oxidation state: in a salt it's usually smaller, and in an alloy it also counts how the atoms share the space.", "Our own script averages the atoms' charges, and gives any maximum of the density on a bond between two like atoms of a non-metal or metalloid to those atoms.", "Electrons between the atoms, as in an electride, count as an atom's unless the density has a maximum there.", "The remaining notes are on the crystal's structure and ground state.", "A real form can lie above another if it is made at high pressure or temperature. DFT can also misrank two forms, as r²SCAN puts rutile above anatase, and hcp Co above bcc."], "caution": "The crystal's structure or ground state is in some doubt; see the notes after the results.", "structure": {"cell": {"a": 3.676, "c": 6.186}, "sites": [["Y", "2a", 0, 0, 0], ["C", "4e", 0, 0, 0.3955]], "relaxed_in": "r²SCAN", "starting_structure": "a measured one from the Crystallography Open Database"}, "values": {"mean_charges_e": {"Y": 1.97, "C": -0.98}, "mean_basin_volumes_Å3": {"Y": 13.7, "C": 14.1}}, "ground_state": {"method": "r²SCAN", "program": "our DFT code", "energy_above_hull_meV_per_atom": 53, "magnetic_order": "none"}, "notes_on_the_results": {"notes": ["The remaining notes are on the crystal's structure and ground state.", "Another structure of this formula, one from OQMD in space group C2/m, lies 20 meV per atom below the crystal."]}, "run_times": {"this_property": ["Our DFT code, r²SCAN single point with Bader charges (3 atoms, 5,488 k-points): 8 s on 4 vCPUs (Intel Xeon)."]}}